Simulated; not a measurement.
{"formula": "Gd", "space_group": "P6_3/mmc", "property": "magnetic ground state among collinear orders", "method": {"name": "r²SCAN", "program": "dft", "known_error": "On compounds whose moments are Gd's in our tests, it told rightly whether a magnet has a net moment or is an antiferromagnet in 74 of 88, and gave a net moment to 14 of the 68 antiferromagnets. Its competing phases and elements may have used one too. Put on one zero, their energies agreed within 0.13 meV per atom in nine of ten, but about one magnetic run in fifty ended in another state."}, "notes": ["The moments are spins alone, and a site's is that within a sphere whose radius is about 0.4 of its atom's shortest bond.", "The polarisation is averaged over about 0.1 eV.", "r²SCAN can choose the wrong magnetic order in a metal."], "caution": "Some of these results are doubtful; see the notes after them.", "structure": {"cell": {"a": 3.639, "c": 5.908}, "sites": [["Gd", "2c", "1/3", "2/3", 0.25]], "relaxed_in": "r²SCAN", "starting_structure": "a measured one from the Crystallography Open Database"}, "values": {"magnetic_order": "ferromagnetic", "kind_of_order_is_decided_in_this_method": true, "net_moment_μB_per_formula_unit": 7.93, "magnetisation_T": 2.73, "site_moments_μB": {"Gd": 7.59}, "spin_polarisation_at_fermi_level_percent": 22, "list_of_orders": [{"order": "parallel spins", "energy_meV_per_magnetic_atom": 0}, {"order": "spins opposed in 1/4 of the Gd–Gd pairs at 3.63 Å, half at 5.14 Å and 1/3 at 6.30 Å", "energy_meV_per_magnetic_atom": 9.1}, {"order": "spins opposed in half of the Gd–Gd pairs at 3.63 Å, 2/3 at 5.14 Å and 5/9 at 6.30 Å", "energy_meV_per_magnetic_atom": 60}, {"order": "spins opposed in half of the Gd–Gd pairs at 3.63 Å, all at 5.14 Å and 2/3 at 6.30 Å", "energy_meV_per_magnetic_atom": 63}]}, "measured": ["The measured magnetic order is ferromagnetic (quoted by Scheie et al., arXiv:2107.11370, 2021).", "The measured net moment is 7.55 μB per formula unit, at a low temperature, by magnetisation measurements, on a single crystal (quoted by Sangeetha et al., arXiv:1809.02653, 2018).", "A real order can be non-collinear, or repeat over a longer distance than any of the few arrangements that are calculated.", "A measured moment includes the orbital part, which a calculation without spin–orbit coupling leaves out.", "Measured: ordered moment 6.44 μB (single crystal, for Gd, local 4f moment by spin density integration, below saturation at unstated measurement temperature, excludes conduction electron polarization, polarized neutron diffraction).", "Measured: saturation magnetisation 2.589 T (0 K).", "Measured: saturation magnetisation 2.66 T (hcp, 0 K).", "Measured: saturation moment per atom 7.62 μB.", "Measured: saturation moment per atom 7.63 μB (low-temperature saturation magnetization).", "Measured: saturation moment per atom 7.63 μB (0 K)."], "ground_state": {"method": "r²SCAN", "program": "dft", "energy_above_hull_meV_per_atom": 0}, "notes_on_the_results": {"notes": ["By their coarse meshes of k-points, the list's energies can be several meV off.", "This is the lowest state found from seven collinear starts. The list's distances and energies, per Gd, are from rougher runs with fewer k-points, on the structure relaxed from parallel spins. With the two compared states relaxed and with the full k-points, the best other state lies 6.0 meV per Gd higher. The list leaves out further states, from +74 up."]}}